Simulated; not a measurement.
{"material": "Sb(0001) on LaInO₃(010) (orthorhombic perovskite structure)", "family": "metal films on oxides and halides", "design": {"metal": "Sb(0001)", "substrate": "LaInO3(010)"}, "interface": "Sb(0001) on LaInO₃(010) (orthorhombic perovskite structure)", "metal_structure": "α-arsenic", "model": "A clean film on a clean face, at 0 K. It is strained to a common cell with at least six of its atoms to a layer, and never to a smaller one or a multiple of that, even where the two lattices match, so it usually meets the face at many different sites. The work of adhesion is the work to part them, or twice the metal's surface energy if that is less. The contact angle follows from it by the Young–Dupré equation.", "method": "r²SCAN+rVV10 with PAW at 450 eV, in the DFT code. The learned potential PET-MAD searched for the face's reconstruction and the film's placing, and DFT relaxed the lowest that it found, with the ceramic's lower half held and the film's outer layers rigid. There is no dipole correction. The ceramic's surface energy is that of the lowest reconstruction that PET-MAD found in short searches of the face's smallest cell and of larger ones, by r²SCAN+rVV10, with its own PAW datasets and a smooth cutoff centred on 540 eV. It was relaxed on the slab's top, and the underside's share was taken off, so that the value is for a slab with it on both faces. A longer search might lower it. Each material's crystal, the ceramic's surface energy, the metal's and an insulator's band edges were calculated once beforehand, and aren't among this design's timed runs. The crystals and edges are from the DFT code, and a surface energy whose method isn't given above is from the DFT code.", "check_against_measurements": {"summary": "The work of adhesion was compared with published wetting, mostly read at second hand (Harding 1970, Ogino 1973, Li 1992, Gladkikh 2015, and others). Nearly all is of liquid drops, whose works were divided by 0.78, the median ratio of the liquids' measured tensions to the calculated surface energies. On 46 pairs, changes were 0.73 J/m² off, against 0.84 for predicting none, but changes of substrate alone were no better than predicting none, and Fe, Co and Ni on silica came out about 1 J/m² too low. So the least change is supported only for a change of metal. A single contact angle, fitted to all pairs, does better, at 0.60. Pairs that reacted in the laboratory were left out, though some are allowed here, such as Ti on MgO. The angle was not scored, and the height and the barrier are unchecked. Three pairs that were found later, on Y₂O₃ and BaTiO₃, were missed by 0.4 to 0.6 J/m², and leave those figures nearly as they are. Only 16 of the listed crystals were compared, so the rest are unchecked, as are films of Sb, Bi and compounds.", "properties": {"work of adhesion": {"bar": "missed, with an error in a change of 0.73 J/m² where at most 0.45 was allowed, and 73% of signs right where 80% were needed", "least_change_taken_as_resolved": "0.8 J/m²"}}, "failed": {"a work of adhesion's change between two substrates": "an error in a change of 0.68 J/m², against a bar of 0.45 and 0.60 for predicting no change"}}, "warnings": ["This face is polar, so half of its outermost plane was moved to the slab's other side. A real one may be compensated otherwise."], "caution": "Some of these results are doubtful; see the notes after them.", "work_of_adhesion_J_per_m2": null, "work_to_part_J_per_m2": null, "work_to_part_before_sides_relax_J_per_m2": null, "work_to_part_by_PET_MAD_J_per_m2": null, "given_back_as_sides_relax_J_per_m2": null, "contact_angle_degrees": null, "metal_surface_energy_J_per_m2": 0.3, "ceramic_surface_energy_mean_of_both_faces_J_per_m2": 1.62, "first_layer_above_highest_ceramic_atom_angstrom": 1.54, "first_layer_to_nearest_ceramic_atom": {"Sb–In": {"least_angstrom": 2.76, "mean_angstrom": 3.41, "film_atoms": 9, "film_atoms_near_the_least": 2, "near_means_within_angstrom": 0.35}, "Sb–O": {"least_angstrom": 1.96, "mean_angstrom": 3.03, "film_atoms": 9, "film_atoms_near_the_least": 3, "near_means_within_angstrom": 0.35}, "Sb–La": {"least_angstrom": 3.52, "mean_angstrom": 4.2, "film_atoms": 9, "film_atoms_near_the_least": 4, "near_means_within_angstrom": 0.35}}, "in_the_top_angstrom_of_a_cell_of_the_bare_face": "1 In and 2 O, for the reconstruction under the film", "area_angstrom2": 135.7, "film_principal_strains": [0.017, -0.0859], "angle_as_laid_between_film_shortest_in_plane_bond_and_face_shortest_repeat_degrees": 27.4, "k_mesh": [3, 2, 1], "electron_barrier_with_HSE06_edges_eV": 1.23, "ceramic_HSE06_gap_on_its_mesh_eV": 4.39, "barrier_range_over_the_middle_atoms_eV": 0.6, "barrier_definition": "The bulk's HSE06 conduction edge, lined up on the electrostatic potential at the slab's middle atoms, less the slab's r²SCAN+rVV10 Fermi level. The range is the span of those atoms' line-ups. That span is between single sites of a thin, relaxed slab, and isn't the mean's error. In 173 test designs the innermost atoms alone moved the mean by at most about 0.25 eV.", "bulk_HSE06_and_r2SCAN_edges_seconds_on_16_CPUs": 162, "crystals": ["LaInO₃ is indexed in Pnma, with a = 5.934 Å, b = 8.219 Å, c = 5.718 Å, as DFT relaxed it. It started from the Crystallography Open Database's entry 2013696, which PET-MAD relaxed first.", "Sb is indexed in R-3m, with a = 4.328 Å, c = 11.344 Å, as DFT relaxed it. It started from the Crystallography Open Database's entry 9009655, which PET-MAD relaxed first."], "structure_relaxed_by_PET_MAD": {"cell_angstrom": [[0.0, 11.869, 0.0], [-11.435, -5.934, 0.0], [0.0, 0.0, 31.12]], "elements": ["In", "In", "In", "In", "O", "O", "O", "O", "O", "O", "O", "O", "La", "La", "La", "La", "La", "La", "La", "La", "O", "O", "O", "O", "O", "O", "O", "O", "O", "O", "O", "O", "O", "O", "O", "O", "In", "In", "In", "In", "In", "In", "In", "In", "O", "O", "O", "O", "O", "O", "O", "O", "La", "La", "La", "La", "La", "La", "La", "La", "O", "O", "O", "O", "O", "O", "O", "O", "O", "O", "O", "O", "O", "O", "O", "O", "In", "In", "In", "In", "Sb", "Sb", "Sb", "Sb", "Sb", "Sb", "Sb", "Sb", "Sb", "Sb", "Sb", "Sb", "Sb", "Sb", "Sb", "Sb", "Sb", "Sb", "Sb", "Sb", "Sb", "Sb", "Sb", "Sb", "Sb", "Sb", "Sb", "Sb", "Sb", "Sb", "Sb", "Sb", "Sb", "Sb", "Sb", "Sb", "Sb", "Sb", "Sb", "Sb", "Sb", "Sb", "Sb", "Sb", "Sb", "Sb", "Sb", "Sb", "Sb", "Sb", "Sb", "Sb", "Sb", "Sb"], "positions_angstrom": [[-2.183, 3.73, 5.789], [-2.183, 9.665, 5.789], [-7.9, -2.204, 5.789], [-7.9, 3.73, 5.789], [-2.597, 2.696, 7.614], [-2.597, 8.63, 7.614], [-8.315, -3.239, 7.614], [-8.315, 2.696, 7.614], [-3.679, 4.928, 6.156], [-3.679, -1.007, 6.156], [-9.397, -1.007, 6.156], [-9.397, 4.928, 6.156], [-2.805, 0.349, 7.884], [-2.805, 6.284, 7.884], [-8.523, 6.284, 7.884], [-8.523, 0.349, 7.884], [-5.233, 3.444, 7.538], [-5.233, -2.49, 7.538], [-10.951, -2.49, 7.538], [-10.951, 3.444, 7.538], [-0.464, 2.926, 5.5], [-0.464, 8.86, 5.5], [-6.182, -3.008, 5.5], [-6.182, 2.926, 5.5], [-0.682, 5.474, 7.747], [-0.682, 11.408, 7.747], [-6.4, -0.46, 7.747], [-6.4, 5.474, 7.747], [-3.978, 4.758, 9.297], [-3.978, -1.177, 9.297], [-9.696, -1.177, 9.297], [-9.696, 4.758, 9.297], [-4.599, 1.79, 9.297], [-4.599, 7.725, 9.297], [-10.316, -4.144, 9.297], [-10.316, 1.79, 9.297], [-2.887, 2.981, 9.795], [-2.811, 8.894, 9.78], [-8.635, -2.972, 9.841], [-8.502, 2.999, 9.759], [-5.707, 0.028, 9.761], [-5.702, 5.889, 9.784], [0.032, 0.01, 9.783], [0.003, 5.89, 9.782], [-1.738, 1.19, 10.188], [-1.744, 7.077, 10.213], [-7.453, 7.117, 10.246], [-7.454, 1.172, 10.222], [-1.165, 4.152, 10.364], [-1.183, 10.118, 10.284], [-6.974, -1.711, 10.329], [-6.822, 4.162, 10.396], [-2.693, 5.429, 11.888], [-2.747, -0.218, 11.793], [-8.393, -0.21, 11.875], [-8.42, 5.427, 11.931], [-0.314, 2.61, 12.002], [0.082, 8.613, 11.621], [-5.805, 8.601, 11.601], [-5.842, 2.694, 12.054], [-3.635, 3.249, 11.784], [-3.496, 9.109, 12.01], [-9.248, -2.666, 12.092], [-9.153, 3.174, 11.787], [-5.138, 0.138, 11.966], [-4.974, 6.318, 11.896], [-10.712, 6.058, 11.889], [-10.684, 0.316, 11.956], [-1.131, 4.33, 13.26], [-1.278, 10.059, 13.154], [-6.982, -1.833, 13.303], [-6.793, 4.385, 13.325], [-1.591, 1.071, 13.196], [-1.555, 7.307, 13.253], [-7.272, 7.354, 13.239], [-7.246, 1.04, 13.673], [-5.627, -0.294, 14.056], [-5.701, 6.013, 13.896], [-0.043, 11.681, 13.95], [-0.008, 5.89, 14.002], [-19.869, 2.867, 13.956], [-11.813, 7.828, 16.187], [-19.913, -0.554, 16.084], [-16.146, 5.656, 16.843], [-12.135, 3.782, 16.506], [-20.009, 7.126, 15.391], [-14.085, 2.887, 13.843], [-12.234, 11.671, 16.74], [-16.1, 9.29, 15.657], [-18.266, 1.356, 17.462], [-10.707, 5.812, 17.914], [-18.524, 8.943, 17.123], [-14.658, 3.415, 17.842], [-10.576, 13.669, 17.809], [-19.26, 4.579, 16.758], [-15.793, 12.197, 16.311], [-10.425, 9.778, 17.827], [-14.424, 7.918, 17.558], [-9.15, 11.722, 20.329], [-12.961, 9.743, 20.329], [-9.15, 7.765, 20.329], [-16.773, 7.765, 20.329], [-12.961, 5.787, 20.329], [-9.15, 3.809, 20.329], [-16.773, 3.809, 20.329], [-12.961, 1.831, 20.329], [-16.773, -0.147, 20.329], [-19.314, 3.809, 21.839], [-11.691, 7.765, 21.839], [-19.314, -0.147, 21.839], [-15.503, 5.787, 21.839], [-11.691, 3.809, 21.839], [-19.314, 7.765, 21.839], [-15.503, 1.831, 21.839], [-11.691, 11.722, 21.839], [-15.503, 9.743, 21.839], [-18.044, 1.831, 24.11], [-10.42, 5.787, 24.11], [-18.044, 9.743, 24.11], [-14.232, 3.809, 24.11], [-10.42, 13.7, 24.11], [-18.044, 5.787, 24.11], [-14.232, 11.722, 24.11], [-10.42, 9.743, 24.11], [-14.232, 7.765, 24.11], [-9.15, 11.722, 25.62], [-12.961, 9.743, 25.62], [-9.15, 7.765, 25.62], [-16.773, 7.765, 25.62], [-12.961, 5.787, 25.62], [-9.15, 3.809, 25.62], [-16.773, 3.809, 25.62], [-12.961, 1.831, 25.62], [-16.773, -0.147, 25.62]]}, "structure_relaxed_by_DFT": {"cell_angstrom": [[0.0, 11.869, 0.0], [-11.435, -5.934, 0.0], [0.0, 0.0, 31.12]], "elements": ["In", "In", "In", "In", "O", "O", "O", "O", "O", "O", "O", "O", "La", "La", "La", "La", "La", "La", "La", "La", "O", "O", "O", "O", "O", "O", "O", "O", "O", "O", "O", "O", "O", "O", "O", "O", "In", "In", "In", "In", "In", "In", "In", "In", "O", "O", "O", "O", "O", "O", "O", "O", "La", "La", "La", "La", "La", "La", "La", "La", "O", "O", "O", "O", "O", "O", "O", "O", "O", "O", "O", "O", "O", "O", "O", "O", "In", "In", "In", "In", "Sb", "Sb", "Sb", "Sb", "Sb", "Sb", "Sb", "Sb", "Sb", "Sb", "Sb", "Sb", "Sb", "Sb", "Sb", "Sb", "Sb", "Sb", "Sb", "Sb", "Sb", "Sb", "Sb", "Sb", "Sb", "Sb", "Sb", "Sb", "Sb", "Sb", "Sb", "Sb", "Sb", "Sb", "Sb", "Sb", "Sb", "Sb", "Sb", "Sb", "Sb", "Sb", "Sb", "Sb", "Sb", "Sb", "Sb", "Sb", "Sb", "Sb", "Sb", "Sb", "Sb", "Sb"], "positions_angstrom": [[-2.183, 3.73, 5.789], [-2.183, 9.665, 5.789], [-7.9, -2.204, 5.789], [-7.9, 3.73, 5.789], [-2.597, 2.696, 7.614], [-2.597, 8.63, 7.614], [-8.315, -3.239, 7.614], [-8.315, 2.696, 7.614], [-3.679, 4.928, 6.156], [-3.679, -1.007, 6.156], [-9.397, -1.007, 6.156], [-9.397, 4.928, 6.156], [-2.805, 0.349, 7.884], [-2.805, 6.284, 7.884], [-8.523, 6.284, 7.884], [-8.523, 0.349, 7.884], [-5.233, 3.444, 7.538], [-5.233, -2.49, 7.538], [-10.951, -2.49, 7.538], [-10.951, 3.444, 7.538], [-0.464, 2.926, 5.5], [-0.464, 8.86, 5.5], [-6.182, -3.008, 5.5], [-6.182, 2.926, 5.5], [-0.682, 5.474, 7.747], [-0.682, 11.408, 7.747], [-6.4, -0.46, 7.747], [-6.4, 5.474, 7.747], [-3.978, 4.758, 9.297], [-3.978, -1.177, 9.297], [-9.696, -1.177, 9.297], [-9.696, 4.758, 9.297], [-4.599, 1.79, 9.297], [-4.599, 7.725, 9.297], [-10.316, -4.144, 9.297], [-10.316, 1.79, 9.297], [-2.895, 2.983, 9.807], [-2.819, 8.896, 9.799], [-8.639, -2.969, 9.851], [-8.512, 2.993, 9.76], [-5.705, 0.024, 9.774], [-5.694, 5.891, 9.795], [0.025, 0.008, 9.783], [0.001, 5.898, 9.79], [-1.741, 1.196, 10.174], [-1.749, 7.085, 10.21], [-7.454, 7.12, 10.232], [-7.453, 1.174, 10.223], [-1.181, 4.16, 10.351], [-1.188, 10.119, 10.283], [-6.973, -1.711, 10.312], [-6.834, 4.164, 10.355], [-2.692, 5.454, 11.884], [-2.763, -0.182, 11.8], [-8.436, -0.208, 11.855], [-8.438, 5.455, 11.891], [-0.294, 2.642, 11.987], [0.075, 8.642, 11.647], [-5.818, 8.614, 11.608], [-5.87, 2.706, 12.025], [-3.663, 3.272, 11.778], [-3.516, 9.121, 11.988], [-9.25, -2.654, 12.062], [-9.161, 3.171, 11.776], [-5.156, 0.153, 11.973], [-4.978, 6.312, 11.888], [-10.714, 6.039, 11.856], [-10.716, 0.325, 11.906], [-1.121, 4.355, 13.254], [-1.34, 10.098, 13.176], [-6.991, -1.837, 13.305], [-6.831, 4.384, 13.281], [-1.565, 1.102, 13.162], [-1.565, 7.331, 13.263], [-7.274, 7.356, 13.228], [-7.309, 1.044, 13.654], [-5.689, -0.274, 14.052], [-5.734, 5.989, 13.882], [-0.018, 11.685, 13.935], [-0.015, 5.915, 14.016], [-19.884, 2.853, 13.96], [-11.818, 7.771, 16.147], [-19.955, -0.574, 16.028], [-16.102, 5.658, 16.81], [-12.124, 3.757, 16.476], [-20.142, 7.149, 15.311], [-14.117, 2.894, 13.844], [-12.3, 11.639, 16.779], [-16.101, 9.28, 15.641], [-18.29, 1.335, 17.332], [-10.695, 5.789, 17.887], [-18.588, 8.908, 17.014], [-14.644, 3.41, 17.789], [-10.608, 13.618, 17.749], [-19.369, 4.645, 16.694], [-15.781, 12.217, 16.25], [-10.455, 9.739, 17.772], [-14.426, 7.885, 17.513], [-9.13, 11.714, 20.237], [-12.942, 9.736, 20.237], [-9.13, 7.758, 20.237], [-16.753, 7.758, 20.237], [-12.942, 5.779, 20.237], [-9.13, 3.801, 20.237], [-16.753, 3.801, 20.237], [-12.942, 1.823, 20.237], [-16.753, -0.155, 20.237], [-19.295, 3.801, 21.747], [-11.671, 7.757, 21.747], [-19.295, -0.155, 21.747], [-15.483, 5.779, 21.747], [-11.671, 3.801, 21.747], [-19.295, 7.757, 21.747], [-15.483, 1.823, 21.747], [-11.671, 11.714, 21.747], [-15.483, 9.736, 21.747], [-18.024, 1.823, 24.018], [-10.4, 5.779, 24.018], [-18.024, 9.736, 24.018], [-14.212, 3.801, 24.018], [-10.4, 13.692, 24.018], [-18.024, 5.779, 24.018], [-14.212, 11.714, 24.018], [-10.4, 9.736, 24.018], [-14.212, 7.757, 24.018], [-9.13, 11.714, 25.529], [-12.942, 9.736, 25.529], [-9.13, 7.758, 25.529], [-16.753, 7.758, 25.529], [-12.942, 5.779, 25.529], [-9.13, 3.801, 25.529], [-16.753, 3.801, 25.529], [-12.942, 1.823, 25.529], [-16.753, -0.155, 25.529]]}, "notes_on_the_results": {"warnings": ["The first layer's atoms have moved sideways against one another by 1.0 Å in rms, so that layer has turned or rearranged under the rest of the film, and the results are for that structure.", "The first layer has been pulled out of shape. For 1 of its 9 Sb, the nearest atom of the film's other layers is 3.88 Å away, against 2.79 Å as it was laid. Parting the film just behind that layer wasn't calculated.", "To fit the cell, the film is strained by over 7% in one direction, far more than a thick film would hold.", "The ceramic's top, from which the height is taken, is at its highest In, and 0.31 Å above the bare face's. Of the atoms in its outer 1 Å, 4 of 4 In have risen by 0.14 to 0.31 Å, 1 of 8 O has risen by 0.32 Å and 6 of 8 O have sunk by 0.10 to 0.43 Å. The rest have kept their heights within 0.1 Å.", "The film wasn't laid on the reconstruction whose surface energy is given, but on a costlier one. On the lower one its height, its structure and any barrier could differ a good deal.", "In every placing that PET-MAD tried, some atom left its layer, so this interface is not abrupt."], "why_null": "Values of work_of_adhesion_J_per_m2, work_to_part_J_per_m2, work_to_part_before_sides_relax_J_per_m2, work_to_part_by_PET_MAD_J_per_m2, given_back_as_sides_relax_J_per_m2 and contact_angle_degrees that aren't known to be sound are left out."}, "run_times": ["search of a film's placings with PET-MAD (134 atoms): 251 s on 16 vCPUs (AMD EPYC).", "r²SCAN+rVV10 relaxation of a slab, 6 runs (54 to 134 atoms): 59 to 1,175 s each on 16 vCPUs (AMD EPYC).", "r²SCAN+rVV10 levels of a slab (134 atoms): 191 s on 16 vCPUs (AMD EPYC)."]}